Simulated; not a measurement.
{"property": "core-level binding energies and their shifts (XPS)", "surface": "amorphous HfO₂ with 6.7 F per nm²", "species": "F2 (fluorine), after a reaction on the surface. It is split into 2 × F (bonded to the surface's Hf). Within the adsorbate 1 F–F bond opened. Within the slab 1 Hf–F bond opened and 1 O–O and 1 Hf–F bonds formed.", "structure_from": "r²SCAN+rVV10 in our DFT code relaxed it, after a search with a learned potential. That search was for the whole adsorbate and met this product on the way, so other products may lie lower, and the barrier to it wasn't calculated. In that functional it lies at -4.02 eV from the clean slab and the free adsorbate.", "series": ["Core levels of the products of the adsorption of fluorinating gases on amorphous HfO₂ with 6.7 F per nm², changing the gas"], "slab": "The slab was cut from a glass that the learned potential PET-MAD-S 1.6 quenched from the melt, and that r²SCAN+rVV10 relaxed to zero stress. Its lower part is held, and carries three split water molecules. That potential placed the water, and annealed the slab, and r²SCAN+rVV10 then chose among several forms. The top's F atoms took the places of the hydroxyls from four split water molecules. Here its cell has 55 O, 28 Hf, 10 F and 6 H in all, on 1.19 nm², which makes 0.84 of the added species per nm². This is one patch of 1.2 nm² of one glass, whose sites differ from each other and from other patches'. The clean face is metastable, as a rearranged form of a slab of 97 atoms lies about 0.3 eV lower in r²SCAN+rVV10.", "definition": "A binding energy is the energy that takes one electron out of that atom's core shell, with the other electrons relaxed and the nuclei held, as in the main line of an X-ray photoelectron spectrum (XPS). It counts from the clean face's vacuum level, with the substrate's own lines held where they are on the clean face, as spectra are aligned in practice. A measured spectrum counts from the sample's Fermi level, and so lies several eV lower, so it's the distances between the lines here, the substrate's included, that compare with one. A shift is this line less the other, so that a positive one is a higher binding energy. Its initial-state part is the change in the depth of the shell's Kohn–Sham level without a hole, and its final-state part is the rest, which is negative where the hole is better screened. Satellites, multiplets and vibrations are left out.", "method": "Plane-wave PAW DFT in VASP 6.6.1, in r²SCAN, HSE06 and PBEsol, all on that one structure, with a cutoff of 450 eV, real-space projectors, Gaussian smearing of 0.05 eV, the Γ point, and the Coulomb kernel cut off across the vacuum. The PAW files are O, Hf_sv_GW, F and H. Each energy is the difference of two self-consistent total energies, with and without the hole (ΔSCF). The hole is spherical and has no spin, and the rest of the core is frozen. The runs have no spin. The electron leaves the slab. Our own classical correction turns the thin slab, with a hole in every cell, into a thick solid with one hole. It treats the hole as a charge in a layered dielectric (after Komsa and Pasquarello, Phys. Rev. Lett. 110, 095505, 2013), whose permittivity is the slab's own answer to a field in r²SCAN. With a hole the bands' fillings are held, with few or no empty bands, so VASP's warnings of too few bands and of their order are expected. The energy is minimised until a step gains under 3 meV, or for at most 16 steps (twice, if those still gain over 30), in PBEsol from the ground state's orbitals, and then in each other functional from the last one's. That aims at the state which grows out of the ground state, though where the hole pulls an empty level down, electrons can drift into it. Charges are Bader's, from critic2, and count the hole's own. They're only a rough guide to a shift, since a hole makes its atom's basin swell, and the border between two atoms of one element moves easily. So a species' gain of Bader electrons overstates what the hole draws from the slab, most of all where its atom is bonded to the surface. A bond here is a distance within about 0.4 Å of the sum of two covalent radii.", "scale": "The calculation gives only differences, so each functional is made to match one measured line of each element, which no shift depends on: F 1s at 694.31 eV in HF gas (as given by Beach, 1985); Hf 4f7/2 at 14.2 eV from the Fermi level in hafnium (as given by the X-Ray Data Booklet), with HSE06 made to match r²SCAN on HfCl4 gas instead; O 1s at 539.9 eV in H2O gas (as given by Ozaki et al., 2016). ", "known_errors": "Our lab check was on OH, water and small molecules on oxides, half of them on TiO₂. r²SCAN missed 14 measured shifts between two lines of one element in one sample by 0.30 eV on average, or 11% of their mean size (HSE06 by 0.31 eV and PBEsol by 0.29 eV), and by 1.1 at most, and had the right sign in 14 of the 14 of 0.2 eV or more. It missed 4 distances between lines of unlike elements by 0.34 eV on average, or 0.16% (HSE06 by 0.26 eV and PBEsol by 0.53 eV), and by 0.5 at most. That met our own marks. It had no case like this one, with such a species on this sort of substrate, so these values' errors may be larger. A transition metal's own line in a compound is less sure: r²SCAN missed 6 measured shifts of Ti, Cr, Fe and Co between gases by 0.45 eV on average, or 18% (HSE06 by 0.30 eV). The scale of Hf is set in a metallic crystal, and carries over to other materials less well. On such scales r²SCAN's binding energies of gases were off from measurements by -0.1 to +0.1 eV for Sn, -1.2 to -0.3 eV for Ti, -1.1 to -0.3 eV for Cr, +0.3 to +0.4 eV for Fe and +0.2 to +0.9 eV for Co (at most 0.3%), and no other element was tested. A distance between such a line and another element's has that error too, and shifts between like compounds should be surer. On the molecules by which we chose the PAW files, r²SCAN's shifts differed on average from those of all-electron PySCF, whose whole core relaxes, by 0.03 eV for F (3%; 8 molecules; 0.01 eV in the final-state part alone), 0.04 eV for Hf (2%; 3 molecules; 0.25 eV in the final-state part alone) and 0.03 eV for O (2%; 8 molecules; 0.05 eV in the final-state part alone). In tests on a few insulators and semiconductors, a line moved by 0.03 eV on average and 0.16 at most with the holes twice as far apart, at the same coverage (21 holes, in PBEsol); by 0.03 eV on average and 0.10 at most with a thicker slab (9 holes, in PBEsol); by 0.01 eV on average and 0.08 at most with a finer k-mesh (15 holes, in PBEsol); by 0.03 eV on average and 0.13 at most with a cutoff of 600 eV and exact projectors (9 holes, in r²SCAN). Between our thin slabs of one compound, the distance of the substrate's own lines from each other varies by up to about 0.4 eV (0.7 in SrTiO₃). No shift of a surface species from a free molecule was checked against measurements, and such a one also has the error of the face's vacuum level. The lines are for this coverage, and include the field of the species in the other cells. In three PBEsol tests outside metals, a quarter of the coverage moved a line by 0.14 to 0.37 eV, or 14 to 27% of the species' change to the vacuum level. A line also depends on its structure: bonds 0.02 Å shorter moved one molecule's Hf 4f by 0.22 eV.", "not_calculated": "The lines of 3 further sorts of atom in or beside the species.", "substrate": {"about": "Its own lines are of a hole on one atom near the clean slab's middle, which is only 7 Å under its outermost atoms, moved by their initial-state shifts to the mean of that element's atoms there.", "binding_energy_eV": {"Hf 4f7/2": {"r²SCAN": 21.88, "HSE06": 21.89, "PBEsol": 21.55}, "O 1s": {"r²SCAN": 535.63, "HSE06": 535.63, "PBEsol": 535.78}}, "standard_deviation_of_those_atoms'_levels_in_r²SCAN_eV": {"Hf": 0.26, "O": 0.31}, "electronic_permittivity_in_the_slab's_middle_in_r²SCAN": 4.3, "change_of_the_vacuum_level_from_the_clean_face's_in_r²SCAN_eV": 0.76}, "lines": [{"line": "F 1s", "atom": "F1", "which_is": "F, bonded to 2 Hf of the surface", "atoms_like_it_with_itself": 1, "bond_lengths_ang": {"surface Hf": [2.08, 2.34]}, "height_over_the_clean_face's_outermost_heavy_atom_ang": -2.6, "binding_energy_eV": {"r²SCAN": 690.11, "HSE06": 690.03, "PBEsol": 690.09}, "shifts": [{"from": "free F2's F bonded to F", "eV": {"r²SCAN": -6.63, "HSE06": -6.7, "PBEsol": -6.76}, "initial-state_part_in_r²SCAN_eV": -3.59, "final-state_part_in_r²SCAN_eV": -3.04}], "in_r²SCAN": {"bader_charge_without_and_with_the_hole_e": [-0.75, 0.0], "species'_gain_of_bader_electrons_with_the_hole": 0.25, "correction_for_the_hole's_images_already_included_eV": 2.38}}, {"line": "F 1s", "atom": "F2", "which_is": "F, bonded to Hf of the surface", "atoms_like_it_with_itself": 1, "bond_lengths_ang": {"surface Hf": [1.92]}, "height_over_the_clean_face's_outermost_heavy_atom_ang": -1.5, "binding_energy_eV": {"r²SCAN": 689.14, "HSE06": 689.06, "PBEsol": 689.19}, "shifts": [{"from": "free F2's F bonded to F", "eV": {"r²SCAN": -7.61, "HSE06": -7.67, "PBEsol": -7.65}, "initial-state_part_in_r²SCAN_eV": -4.74, "final-state_part_in_r²SCAN_eV": -2.87}], "in_r²SCAN": {"bader_charge_without_and_with_the_hole_e": [-0.7, 0.04], "species'_gain_of_bader_electrons_with_the_hole": 0.27, "correction_for_the_hole's_images_already_included_eV": 2.53}}, {"line": "Hf 4f7/2", "atom": "Hf3", "which_is": "surface Hf bonded to 7 O, and to F of the species", "atoms_like_it_with_itself": 1, "bond_lengths_ang": {"O": "2.00 to 2.31", "species F": [2.34]}, "height_over_the_clean_face's_outermost_heavy_atom_ang": -4.5, "binding_energy_eV": {"r²SCAN": 22.07, "HSE06": 22.07, "PBEsol": 21.69}, "shifts": [{"from": "the substrate's own line", "eV": {"r²SCAN": 0.18, "HSE06": 0.19, "PBEsol": 0.13}, "initial-state_part_in_r²SCAN_eV": 0.15, "final-state_part_in_r²SCAN_eV": 0.03}], "in_r²SCAN": {"bader_charge_without_and_with_the_hole_e": [2.63, 2.77], "correction_for_the_hole's_images_already_included_eV": 2.22}}, {"line": "O 1s", "atom": "O4", "which_is": "surface O bonded to O and 3 Hf", "atoms_like_it_with_itself": 2, "bond_lengths_ang": {"O": [1.46], "Hf": [2.24, 2.34, 2.45]}, "height_over_the_clean_face's_outermost_heavy_atom_ang": -4.7, "doubt": "Its energy was slow to settle, probably as electrons drifted into a level that the hole pulls down. So every functional's value may include some or all of that transfer, and a measured line may be split, or lie higher. ", "binding_energy_eV": {"r²SCAN": 538.08, "HSE06": 538.26, "PBEsol": 538.15}, "shifts": [{"from": "the substrate's own line", "eV": {"r²SCAN": 2.45, "HSE06": 2.63, "PBEsol": 2.37}, "initial-state_part_in_r²SCAN_eV": 2.35, "final-state_part_in_r²SCAN_eV": 0.1}], "in_r²SCAN": {"bader_charge_without_and_with_the_hole_e": [-0.68, -0.41], "range_of_the_like_atoms'_initial-state_shifts_from_this_one_eV": [0.0, 0.31], "correction_for_the_hole's_images_already_included_eV": 2.19}}, {"line": "F 1s", "atom": "F5", "which_is": "surface F bonded to 2 Hf", "atoms_like_it_with_itself": 1, "bond_lengths_ang": {"Hf": [2.13, 2.13]}, "height_over_the_clean_face's_outermost_heavy_atom_ang": -1.6, "binding_energy_eV": {"r²SCAN": 690.7, "HSE06": 690.63, "PBEsol": 690.67}, "in_r²SCAN": {"bader_charge_without_and_with_the_hole_e": [-0.74, 0.0], "correction_for_the_hole's_images_already_included_eV": 2.54}}, {"line": "Hf 4f7/2", "atom": "Hf6", "which_is": "surface Hf bonded to 5 O and F, and to F of the species", "atoms_like_it_with_itself": 1, "bond_lengths_ang": {"O": [2.09, 2.1, 2.1, 2.24, 2.46], "F": [2.14], "species F": [1.92]}, "height_over_the_clean_face's_outermost_heavy_atom_ang": -3.2, "binding_energy_eV": {"r²SCAN": 22.23, "HSE06": 22.23, "PBEsol": 21.87}, "shifts": [{"from": "the substrate's own line", "eV": {"r²SCAN": 0.35, "HSE06": 0.34, "PBEsol": 0.32}, "initial-state_part_in_r²SCAN_eV": 0.07, "final-state_part_in_r²SCAN_eV": 0.28}], "in_r²SCAN": {"bader_charge_without_and_with_the_hole_e": [2.7, 2.87], "correction_for_the_hole's_images_already_included_eV": 2.32}}], "agreement_of_the_functionals": {"shifts_whose_sign_they_agree_on": 5, "shifts_whose_sign_they_disagree_on": 0, "their_mean_span": "0.11 eV, or 3% of the shifts' mean size"}, "clean_face's_top_atoms'_binding_energies_in_r²SCAN_eV": ["F bonded to 2 Hf, 1.6 Å deep: 691.22", "Hf bonded to 5 O and F, 3.2 Å deep: 22.53", "O bonded to 3 Hf, 2.7 Å deep: 535.73", "F bonded to Hf, 0.0 Å deep: 690.53", "Hf bonded to 6 O and F, 3.5 Å deep: 22.35", "Hf bonded to 5 F and O, 1.8 Å deep: 23.44", "Hf bonded to 3 O and 4 F, 2.7 Å deep: 22.87", "Hf bonded to 4 O and 2 F, 3.4 Å deep: 22.77"], "structure": {"about": "In Å, with z along the outward normal. The atoms with lines are numbered, and the rest of the species and the slab's nearest atoms follow.", "cell_ang": [[11.045, 0.0, 0.0], [-0.301, 10.819, 0.0], [0.0, 0.0, 23.0]], "atoms": ["F1 0.00 0.00 0.00", "F2 -3.51 -0.83 1.04", "Hf3 -1.08 -0.84 -1.90", "O4 1.13 -0.53 -2.09", "F5 2.01 1.88 1.01", "Hf6 -3.92 -1.71 -0.62", "O 0.59 -0.45 -3.44", "O -2.97 -0.19 -1.71", "O -1.91 -2.29 -0.71", "Hf 1.14 1.49 -0.89", "O -4.71 -2.26 -2.49", "O -1.63 -1.54 -3.82", "O -0.81 1.26 -2.00", "Hf 3.73 3.09 0.69", "F -5.71 -2.07 0.50", "O -5.36 -0.05 -1.08", "O -0.02 -2.79 -2.28", "Hf 1.85 -2.77 -1.43", "O -3.66 -4.12 -1.05", "F 4.33 1.09 1.21", "O 3.09 0.87 -1.18", "O 2.58 3.37 -1.04", "O 0.06 3.15 -0.28", "F 2.22 -1.60 0.32", "O 1.33 2.11 -2.90", "O 2.33 -2.61 -3.51", "F 2.24 4.70 1.08", "O 3.71 -1.88 -1.55", "F 3.95 3.55 2.51", "Hf 0.31 -2.47 -4.32"]}, "run_times": ["the ground state of a slab in VASP, in PBEsol and then r²SCAN and then HSE06, with its answer to a field (99 atoms): 2,079 s on 16 vCPUs (AMD EPYC).", "a core hole of a slab in VASP, in PBEsol and then r²SCAN and then HSE06, 6 runs (99 atoms): 969 to 1,447 s each on 16 vCPUs (AMD EPYC, Intel Xeon)."]}